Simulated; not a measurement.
{"formula": "ScZr2In", "space_group": "Cmcm", "property": "relaxed structure and formation energy", "method": {"name": "r²SCAN", "program": "dft", "known_error": "On alloys and other crystals with few anions or none in our tests, it missed measured formation enthalpies by 0.05 eV per atom and volumes by 1.5% on average. Its competing phases and elements may have used any of our builds. Put on one zero, their energies agreed within 0.13 meV per atom in nine of ten, but about one magnetic run in fifty ended in another state."}, "notes": ["A learned potential took the relaxation's first steps, and DFT finished it. No distortion of lower symmetry was looked for, except any that an order of spins or orbitals brings, so the crystal may be unstable against one.", "The hull is built from a list of measured and predicted phases of these elements, in the same method. Most of those were relaxed by a learned potential and then loosely by DFT, which in a few left the potential's cell as it was.", "In our tests the cohesive energies of 22 transition metals missed by 0.4 eV per atom on average, and a compound carries its elements' errors in proportion.", "The states at the Fermi level are averaged over about 0.1 eV.", "The formation energy is relative to hcp Sc (ferromagnetic in r²SCAN, unlike the real metal; the moments lower that metal by about 40 meV per Sc atom), ω-Zr (lower in r²SCAN than its usual form) and tetragonal In."], "caution": "Some of these results are doubtful; see the notes after them.", "values": {"formation_energy_eV_per_atom": -0.268, "energy_above_hull_meV_per_atom": 60, "cohesive_energy_eV_per_atom": 4.72, "band_gap_eV": 0.0, "states_at_fermi_level_per_eV_per_atom": 0.76, "unenhanced_sommerfeld_coefficient_mJ_per_K2_per_mol_of_atoms": 1.78, "density_g_per_cm3": 6.29, "volume_Å3_per_atom": 22.6, "magnetic_order": "antiferromagnetic", "kind_of_order_is_decided_in_this_method": true, "net_moment_μB_per_formula_unit": 0.0, "dimensions_of_bonding": 3, "is_polar": false, "nearest_neighbours_Å": {"Sc–Zr": 3.11, "Sc–In": 3.15}, "neighbours": {"Sc": "8 Zr (2 at 3.11, 4 at 3.19 and 2 at 3.26 Å) and 4 In at 3.15 Å [anticuboctahedron]", "Zr": "4 Sc (1 at 3.11, 2 at 3.19 and 1 at 3.26 Å), 4 Zr (1 at 3.14, 1 at 3.15 and 2 at 3.20 Å) and 4 In (2 at 3.17, 1 at 3.18 and 1 at 3.19 Å) [anticuboctahedron]", "In": "4 Sc at 3.15 Å and 8 Zr (4 at 3.17, 2 at 3.18 and 2 at 3.19 Å) [anticuboctahedron]"}, "lowest_mixture_of_other_formulas": [{"formula": "Zr3In", "space_group": "Pm-3m", "share_of_atoms": 0.526, "formation_energy_eV_per_atom": -0.298, "structure_is_from": "the Materials Project"}, {"formula": "Sc2In", "space_group": "P6_3/mmc", "share_of_atoms": 0.355, "formation_energy_eV_per_atom": -0.477, "structure_is_from": "the Materials Project"}, {"formula": "ScZr8", "space_group": "P6/mmm", "share_of_atoms": 0.118, "formation_energy_eV_per_atom": -0.02, "structure_is_by_analogy": true}], "energy_above_that_mixture_meV_per_atom": 60}, "structure": {"cell": {"a": 6.289, "b": 11.078, "c": 5.19}, "sites": [["Sc", "4c", 0, 0.1739, 0.25], ["Zr", "8g", 0.2506, 0.4158, 0.25], ["In", "4c", 0, 0.6653, 0.25]], "relaxed_in": "r²SCAN", "before_relaxation": {"source": "a calculated one from the Open Quantum Materials Database", "space_group": "Cmcm", "cell": {"a": 6.272, "b": 11.076, "c": 5.207}, "sites": [["Sc", "4c", 0, 0.1704, 0.25], ["Zr", "8g", 0.2463, 0.4195, 0.25], ["In", "4c", 0, 0.6697, 0.25]]}}, "notes_on_the_results": {"notes": ["Another structure of this formula, one from Alexandria in space group I4/mmm, lies 26 meV per atom below the crystal. That structure has a formation energy of −0.294 eV per atom and 22.5 Å³ per atom, and is listed with 4 atoms in its primitive cell. On its own mesh of k-points, that structure's gap is zero in r²SCAN.", "DFT often gives a metal weak moments that the real one lacks, so this one's may not be real."]}, "run_times": {"relaxation_and_ground_state": ["The learned potential PET-MAD, first guess at the structure, which DFT may not use (8 atoms): 12 s on 4 vCPUs (AMD EPYC).", "r²SCAN single point, 18 runs (8 atoms): from 19 s (200 k-points, light settings) to 4.2 min (200 k-points, spin-polarised, light settings) on 4 vCPUs (Intel Xeon), summing to 26 min.", "r²SCAN single point, 10 runs (spin-polarised): from 9 s (8 atoms, 504 k-points) to 40 s (16 atoms, 96 k-points, light settings) on 16 vCPUs, summing to 3.4 min.", "r²SCAN relaxation, 3 runs: from 7 s (8 atoms, 504 k-points, 5 steps) to 67 s (16 atoms, 108 k-points, spin-polarised, 7 steps) on 16 vCPUs, summing to 95 s.", "r²SCAN single point with band energies (16 atoms, 252 k-points, bands at 133 k-points, spin-polarised): 24 s on 16 vCPUs (AMD EPYC).", "Together these used 3.2 vCPU-hours."]}}